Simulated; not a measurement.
{"formula": "Li(NH3)B3H8", "space_group": "Cc", "property": "piezoelectric response", "method": {"name": "r²SCAN+rVV10, from the Berry phases and stresses of strained cells, the Born charges and the vibrations at Γ, at 0 K, with the response to a field in r²SCAN", "program": "dft", "known_error": "In our tests of r²SCAN on three crystals like wurtzite, d₃₃ was 2 to 20% from the measured one, and a soft crystal's coefficients, or those whose electrons' and atoms' parts largely cancel, can be much further off."}, "notes": ["The H nuclei's zero-point motion is left out, and can change the response greatly where a hydrogen bond is short or a group of atoms turns easily.", "The coefficients are the independent ones of one domain, in Voigt's notation, with x along a and y in the plane of a and b. e is for a held strain, and d for a free crystal. Both change sign in the inverted crystal.", "The remaining notes are on the crystal's structure and ground state.", "The gap in r²SCAN+rVV10 is typically 20 to 30% too narrow, by our tests."], "caution": "Some of these results are doubtful; see the notes after them.", "values": {"largest_longitudinal_e_C_per_m2": null, "largest_longitudinal_d_pC_per_N": null, "largest_shear_d_pC_per_N": null, "size_of_hydrostatic_d_pC_per_N": null, "largest_longitudinal_g_mV_m_per_N": null, "largest_thickness_coupling_k2_percent": null, "largest_shear_thickness_coupling_k2_percent": null, "largest_clamped_film_e31f_C_per_m2": null, "largest_harvesting_figure_GPa": null, "e_C_per_m2": null, "d_pC_per_N": null}, "structure": {"cell": {"a": 8.288, "b": 8.709, "c": 7.927, "beta": 109.76}, "sites": [["Li", "4a", 0, 0.1104, 0], ["B", "4a", 0.0521, 0.2383, 0.6235], ["B", "4a", 0.1317, 0.0704, 0.7589], ["B", "4a", 0.4072, 0.4011, 0.1602], ["N", "4a", 0.477, 0.1698, 0.5581], ["H", "4a", 0.065, 0.2408, 0.4767], ["H", "4a", 0.067, 0.3591, 0.6999], ["H", "4a", -0.0022, 0.3496, 0.1901], ["H", "4a", 0.1864, 0.0414, 0.2055], ["H", "4a", 0.1858, 0.0771, 0.9204], ["H", "4a", 0.2177, 0.1772, 0.7226], ["H", "4a", 0.332, 0.5063, 0.5473], ["H", "4a", 0.3339, 0.382, 0.2667], ["H", "4a", 0.3604, 0.1234, 0.4909], ["H", "4a", 0.3703, 0.2771, 0.0727], ["H", "4a", 0.5637, 0.1026, 0.528]], "relaxed_in": "r²SCAN+rVV10", "starting_structure": "a measured one from the Crystallography Open Database"}, "ground_state": {"method": "r²SCAN+rVV10", "program": "dft", "energy_above_hull_meV_per_atom": 78, "magnetic_order": "none"}, "notes_on_the_results": {"notes": ["The numbers that follow are only as calculated, and are too unsure to count as results. A small error in the forces would change the coefficients e by more than a quarter, mostly through the vibration at 51 cm⁻¹. That vibration's kinetic energy is 58% B and 31% H.", "Piezoelectric stress coefficients, with x along a and y in the plane of a and b: e₁₁ = 0.02, e₁₂ = 0.08, e₁₃ = 0.06, e₁₅ = 0.02, e₂₄ = 0.02, e₂₆ = 0.00, e₃₁ = 0.02, e₃₂ = 0.07, e₃₃ = −0.09 and e₃₅ = 0.00 C/m².", "Elastic constants, with the atoms free and no field: C₁₁ = 16.1, C₁₂ = 5.0, C₁₃ = 6.3, C₂₂ = 18.1, C₂₃ = 9.8, C₃₃ = 16.7, C₄₄ = 5.4, C₅₅ = 4.2, C₆₆ = 3.0, C₁₅ = 0.9, C₂₅ = 0.0, C₃₅ = −2.0 and C₄₆ = 1.4 GPa.", "The longitudinal e is largest in size along (x, y, z) = (−0.15, 0.00, 0.99), at −0.09 C/m². Of that, 0.00 comes from the electrons with the atoms held, and −0.09 from the atoms' shifts, to which the vibration at 109 cm⁻¹ (46% N, 30% H and 22% B, by kinetic energy) gives −0.08.", "The coupling k² of a plate's longitudinal thickness vibration is too unsure to count as a result, since a strain or a vibration is so soft that a small error in its stiffness would change it by more than a quarter. A shear thickness vibration's k² is too unsure to count as a result, since a small error in the forces would change it by more than a quarter.", "A clamped film's transverse coefficient e₃₁,f is too unsure to count as a result, since a small error in the forces would change it by more than a quarter.", "The strain coefficients d are too unsure to count one by one, since together they would change by more than a quarter with C₁₁, C₂₂, … C₆₆ each 1 GPa stiffer and the vibrations stiffer by their likely error. Most of that change comes from the vibrations, the lowest of which is at 51 cm⁻¹. So stiffened, the largest longitudinal d would be 5.8 pC/N, a plate's largest voltage coefficient g would be 179 mV m/N and the largest shear coefficient would be 8.2 pC/N. The hydrostatic coefficient is too unsure to count as a result, since a small error in the forces would change it by more than a quarter.", "No total e here reaches 0.1 C/m², and two programs' values can differ by 0.02 C/m², so e and the figures that follow from it are rough.", "Those oversensitive figures came out as follows: the longitudinal k² 1.3%, the shear k² 2.9%, e₃₁,f 0.13 C/m², e₃₁,f²/ε 0.5 GPa, the largest longitudinal d 14.0 pC/N, a plate's largest g 393.8 mV m/N, the largest shear coefficient 20.2 pC/N and the hydrostatic coefficient 4.8 pC/N.", "The lowest vibration at Γ, at 51 cm⁻¹, is too near zero to tell whether the crystal would distort.", "The remaining notes are on the crystal's structure and ground state.", "Its volume ends 11% smaller than in the measured structure from which it began. The calculation leaves out thermal and zero-point expansion."]}, "run_times": {"this_property": ["r²SCAN+rVV10 finite-difference Γ-point phonons with their ground state (32 atoms, 45 k-points): 2.5 min on 16 vCPUs (AMD EPYC).", "r²SCAN DFPT permittivity and Born charges with their ground state (32 atoms, 45 k-points, further k-points of its own for the field's response): 11 s on 16 vCPUs (AMD EPYC).", "r²SCAN+rVV10 single point with Berry-phase polarisation, 9 runs (32 atoms, 4×4×4 k-mesh): 6 to 10 s each on 16 vCPUs, summing to 64 s.", "Together these used 59 vCPU-minutes."]}}